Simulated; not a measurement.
{"formula": "Zn2(SeO3)Cl2", "space_group": "P2_1/c", "property": "effective masses", "method": {"name": "r²SCAN+rVV10 without spin–orbit coupling or phonons, as the bare bands' conductivity masses, averaged over each edge's carriers at 300 K", "program": "The DFT code and BoltzTraP2 26.3.1", "known_error": "We have no test on bands as narrow as its holes', whose masses depend strongly on the functional, and whose real carriers often hop as small polarons, while in our tests the electrons' masses of 12 semiconductors were 8% off HSE06's."}, "notes": ["The layers lie in the bc plane.", "A carrier's mass is the harmonic mean over directions.", "The distance to the next band is the least at one k-point, among the states within 0.1 eV of the edge.", "Coordinates of k are in the reciprocal axes of the conventional cell.", "The remaining notes are on the crystal's structure and ground state.", "The gap in r²SCAN+rVV10 is typically 20 to 30% too narrow, by our tests."], "structure": {"cell": {"a": 7.581, "b": 10.216, "c": 7.603, "beta": 99.63}, "sites": [["Zn", "4e", 0.0872, 0.2213, 0.127], ["Zn", "4e", 0.2309, 0.5129, 0.8929], ["Se", "4e", 0.19, 0.0323, 0.8148], ["Cl", "4e", 0.2259, 0.7223, 0.9663], ["Cl", "4e", 0.4044, 0.0991, 0.2394], ["O", "4e", 0.0143, 0.0459, 0.2203], ["O", "4e", 0.1249, 0.1831, 0.8786], ["O", "4e", 0.1971, 0.0899, 0.6044]], "relaxed_in": "r²SCAN+rVV10", "starting_structure": "a measured one from the Crystallography Open Database"}, "values": {"electron_mass_mₑ": 2.2, "electron_masses_by_direction_mₑ": {"at 20° from [10−1]": 1.4, "along b": 2.1, "at 20° from [101]": 6.0}, "electron_mass_within_layers_mₑ": 2.6, "electron_density_of_states_mass_mₑ": 2.8, "effective_density_of_conduction_states_at_300_K_per_cm3": 1.2e+20, "conduction_bottom_at": "zone-boundary point k = (0.5, 0, 0)", "distance_to_the_next_conduction_band_eV": 0.11, "hole_mass_mₑ": 4.2, "hole_masses_by_direction_mₑ": {"at 7° from [101]": 2.5, "at 7° from [10−1]": 4.5, "along b": 12}, "hole_mass_within_layers_mₑ": 4.9, "hole_density_of_states_mass_mₑ": 7.1, "effective_density_of_valence_states_at_300_K_per_cm3": 4.7e+20, "valence_top_at": "zone-boundary point k = (0.5, 0, 0)", "distance_to_the_next_valence_band_eV": 0.0}, "ground_state": {"method": "r²SCAN+rVV10", "program": "dft", "energy_above_hull_meV_per_atom": 1, "magnetic_order": "none"}, "run_times": {"this_property": ["r²SCAN+rVV10 single point with band energies, 7 runs (32 atoms, 16 k-points): from 8 s (bands at 1 k-point) to 74 s (bands at 265 k-points) on 16 vCPUs (AMD EPYC), summing to 5.1 min.", "BoltzTraP2, band interpolation and Boltzmann transport (32 atoms, 14 bands, 576 irreducible k-points): 14 s on 4 vCPUs (Intel Xeon).", "Together these used 82 vCPU-minutes."]}}